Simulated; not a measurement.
{"material": "amorphous Ge₃₁Te₆₉", "nominal_atomic_percent": {"Ge": 31.0, "Te": 69.0}, "how_its_cells_were_made": "A learned potential (a NEP) cooled 6 melts of about 100 atoms (starting temperature 1200 K) at 0.7 to 2.1 K/ps, under 0.3 GPa, and another, PET-MAD, annealed them. VASP, in r²SCAN+rVV10 without spin, then relaxed each glass's atoms and volume at 0 K. The melts were cooled under a load, which was chosen to bring six trial glasses near their measured densities. So fast a quench leaves more disorder than a real glass has, and the composition may really crystallise or unmix.", "cell": "Number 1 of 6. One cell's values scatter about the glass's.", "atoms_in_the_cell": {"Ge": 31, "Te": 69}, "structure": {"method": "A learned potential's quench, last relaxed in r²SCAN+rVV10 by our DFT code.", "cubic_cell_side_angstrom": 15.042, "positions_angstrom": {"Ge": [[3.58, 7.34, 13.27], [11.24, 9.49, 0.92], [12.71, 6.07, 6.07], [3.08, 9.3, 1.67], [4.37, 1.38, 5.05], [9.23, 5.69, 7.89], [5.73, 8.81, 5.06], [14.76, 3.1, 7.29], [12.26, 13.5, 6.56], [6.87, 1.14, 2.49], [14.68, 12.34, 10.94], [4.15, 6.13, 1.78], [8.89, 10.8, 12.68], [13.04, 5.91, 2.08], [14.26, 10.4, 6.82], [14.0, 2.51, 3.59], [3.58, 11.29, 11.81], [11.01, 2.87, 0.93], [7.43, 12.13, 5.98], [2.18, 11.26, 8.43], [6.52, 11.11, 9.21], [6.73, 3.34, 7.89], [11.82, 11.5, 3.65], [9.89, 4.34, 9.85], [3.27, 3.44, 12.62], [8.67, 0.2, 13.84], [6.63, 6.98, 11.24], [14.81, 12.05, 0.13], [13.88, 9.96, 3.22], [8.64, 3.74, 13.68], [2.87, 2.35, 8.83]], "Te": [[13.69, 8.29, 1.11], [12.44, 4.34, 10.06], [2.89, 1.89, 14.69], [8.34, 13.28, 8.14], [9.01, 13.03, 4.06], [5.33, 14.22, 1.69], [5.82, 12.88, 11.43], [5.56, 3.36, 2.0], [0.18, 9.59, 9.09], [6.92, 0.84, 5.09], [14.08, 14.69, 12.32], [8.13, 9.38, 10.53], [7.68, 9.61, 6.61], [4.55, 2.12, 10.77], [0.46, 10.44, 13.1], [6.63, 2.07, 13.76], [10.68, 2.15, 13.24], [4.85, 12.44, 5.59], [10.12, 14.99, 6.71], [1.01, 11.18, 2.35], [8.49, 2.2, 9.69], [9.87, 8.97, 3.1], [3.25, 4.59, 7.51], [1.34, 14.28, 14.61], [11.92, 10.74, 10.56], [2.23, 13.21, 10.23], [12.13, 3.34, 7.22], [3.18, 12.19, 14.37], [4.22, 9.58, 9.07], [1.95, 7.04, 0.25], [0.6, 1.55, 5.38], [3.67, 0.32, 7.37], [9.07, 4.88, 0.9], [9.2, 0.45, 1.47], [8.59, 11.27, 1.9], [12.67, 4.91, 14.75], [11.1, 6.13, 3.81], [10.41, 12.72, 11.77], [12.14, 0.14, 10.23], [8.54, 4.08, 6.0], [3.46, 8.36, 6.25], [5.14, 9.35, 13.56], [5.2, 10.77, 3.4], [13.63, 13.53, 4.33], [6.73, 6.19, 8.56], [2.58, 7.46, 3.64], [6.08, 8.03, 1.31], [1.08, 4.79, 12.02], [6.94, 12.16, 13.87], [13.99, 14.07, 8.42], [0.13, 3.26, 14.81], [4.38, 3.94, 4.55], [10.96, 7.55, 7.52], [12.13, 12.0, 0.73], [11.67, 10.95, 6.64], [0.41, 2.01, 9.54], [2.33, 7.04, 11.01], [14.6, 8.39, 5.21], [0.03, 4.88, 3.34], [6.76, 6.8, 3.8], [0.93, 12.32, 6.19], [9.56, 8.71, 14.13], [13.0, 9.26, 12.6], [0.66, 5.55, 7.47], [13.99, 1.24, 1.27], [5.07, 5.18, 13.48], [3.13, 0.13, 3.05], [11.58, 2.3, 4.38], [9.06, 5.75, 11.94]]}}, "density": {"method": "The volume that VASP's r²SCAN+rVV10 gave after the learned potential's quench.", "known_error": "It was about 4% under the measured density in 32 chalcogenide glasses and films.", "g_per_cm3": 5.39}, "thermal_conductivity": {"method": "Calculated by the harmonic theory of Allen and Feldman, in r²SCAN+rVV10 without spin, by our plane-wave PAW DFT code. That relaxed the cell's atoms again at its volume, to 0.003 eV/Å, and found its force constants by perturbation theory, at 300 eV and Γ. They were interpolated to 4×4×4 wavevectors. The long-ranged forces of the Born charges are left out in this cell, where the filled and empty levels at that k-point, which may be a defect's, lie within 0.5 eV, and the levels there are smeared by 0.05 eV. A mode's diffusivity sums its couplings to the others by the heat flux, and we gave that sum's delta function a Gaussian's standard deviation of 0.28 meV, which is four spacings of the lower half of the modes. The modes have Bose–Einstein statistics, and the structure is frozen at every temperature. Anharmonicity, the long free paths of sound waves, any electrons' heat and a film's interfaces are left out.", "known_error": "It usually reads low, and it failed its check on changes. For about 35 chalcogenide glasses and films at room temperature, it gave a median of about 0.75 of the measured value, and 0.6 to 1.15 for eight in ten. Most bulk selenides read about 0.7, as did Ge₂Sb₂Te₅, the best-measured film, while one laboratory's films and two Te-rich glasses mostly read high. It followed the changes among bulk Ge–Ga–Se glasses, but among like tellurides it did worse than assuming none. Other temperatures are unchecked, and many such glasses soften or crystallise below 600 K.", "at_300_k_w_per_m_k": 0.121, "along_x_y_and_z_at_300_k_w_per_m_k": [0.124, 0.101, 0.139], "by_temperature_w_per_m_k": {"100 K": 0.115, "150 K": 0.119, "200 K": 0.12, "250 K": 0.121, "300 K": 0.121, "400 K": 0.122, "500 K": 0.122, "600 K": 0.122}}, "notes_on_the_results": {"remarks": ["1 of the 6 melts showed Bragg peaks at first, and ended amorphous only when cooled again, faster."]}, "run_times": ["r²SCAN+rVV10 relaxation, perturbation theory and Allen–Feldman sums in our DFT code (100 atoms): 3,070 s on 16 vCPUs (AMD EPYC)."]}